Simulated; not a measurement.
{"formula": "Ti5Co4In", "space_group": "P4/mmm", "property": "magnetic ground state among collinear orders", "method": {"name": "r²SCAN", "program": "dft", "known_error": "On metals of V to Ni other than oxides and halides in our tests, it told rightly whether a magnet has a net moment or is an antiferromagnet in 82 of 96, made strong magnets' net moments 14% too large on average, and gave moments to 13 of 22 that have no magnetic order. Its competing phases and elements may have used any of our builds. Put on one zero, their energies agreed within 0.13 meV per atom in nine of ten, but about one magnetic run in fifty ended in another state."}, "notes": ["The moments are spins alone, and a site's is that within a sphere whose radius is about 0.4 of its atom's shortest bond.", "A label such as Ti1 counts that element's sites, in the structure's order.", "The polarisation is averaged over about 0.1 eV.", "Moments that are too large can reverse the polarisation's sign, as they do in iron.", "r²SCAN puts the magnetic metals Cr, Fe and Co too low in energy beside many of their compounds, so one that has been made can seem unstable, most of all where that element is among its competing phases.", "In our tests r²SCAN made most magnetic metals' net moments too large, a few by over half. A weak moment can be several times too large, and even a large one may not be real."], "caution": "Some of these results are doubtful; see the notes after them.", "structure": {"cell": {"a": 2.973, "c": 16.426}, "sites": [["Ti", "1a", 0, 0, 0], ["Ti", "2g", 0, 0, 0.1827], ["Ti", "2g", 0, 0, 0.3661], ["Co", "2h", 0.5, 0.5, 0.0912], ["Co", "2h", 0.5, 0.5, 0.2719], ["In", "1d", 0.5, 0.5, 0.5]], "relaxed_in": "r²SCAN", "starting_structure": "a calculated one from the Alexandria database"}, "values": {"magnetic_order": "ferromagnetic", "kind_of_order_is_decided_in_this_method": false, "net_moment_μB_per_formula_unit": 4.1, "magnetisation_T": 0.33, "site_moments_μB": {"Ti1": -0.27, "Ti2": -0.3, "Ti3": 0.1, "Co1": 1.38, "Co2": 1.42}, "spin_polarisation_at_fermi_level_percent": 37, "list_of_orders": [{"order": "parallel spins", "energy_meV_per_magnetic_atom": 0}, {"order": "spins opposed in none of the Co1–Co2 pairs at 2.97 Å, none of the Co1–Co1 pairs at 3.00 Å and all of the Co2–Co2 pairs at 7.49 Å", "energy_meV_per_magnetic_atom": 1.5}, {"order": "spins opposed in half of the Co1–Co2 pairs at 2.97 Å, none of the Co1–Co1 pairs at 3.00 Å and all of the Co2–Co2 pairs at 7.49 Å", "energy_meV_per_magnetic_atom": 14.3}, {"order": "spins opposed in all of the Co1–Co2 pairs at 2.97 Å, none of the Co1–Co1 pairs at 3.00 Å and none of the Co2–Co2 pairs at 7.49 Å", "energy_meV_per_magnetic_atom": 24}]}, "ground_state": {"method": "r²SCAN", "program": "dft", "energy_above_hull_meV_per_atom": 28}, "notes_on_the_results": {"notes": ["By their coarse meshes of k-points, the list's energies can be several meV off.", "The magnetic order is undecided, since the lowest states are too close to rank with confidence. One of them has opposed spins and no net moment, and the values are for another. The opposed moments on Ti are too small to count in the order's name, and over 0.5 μB they would make it ferrimagnetic.", "This is the lowest state found from 29 collinear starts. The list's distances and energies, per Co, are from rougher runs with fewer k-points, on the structure relaxed from parallel spins. With the two compared states relaxed and with the full k-points, the best other state lies 0.9 meV per Co higher. The list leaves out further states, from +23 up."]}}